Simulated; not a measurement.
{"formula": "Ag4InGa4", "space_group": "P4_2/nmc", "property": "plasma frequency and Fermi velocity", "method": {"name": "r²SCAN", "program": "The DFT code and BoltzTraP2 26.3.1", "known_error": "In our tests on 28 metals, its plasma frequencies missed the measured ones by 13% in the median and were mostly too high, most of all in the magnets Fe and FeSn, at 1.7 and 2.6 times the measured."}, "notes": ["BoltzTraP2 interpolated the bands from 2662 irreducible k-points. The sums over the Fermi surface are at 300 K, without spin–orbit coupling. The plasma frequency is Drude's, unscreened. All electrons are taken to have one mean free path λ, which isn't calculated. Correlations that make electrons heavier are left out."], "structure": {"origin_choice": 2, "cell": {"a": 6.107, "c": 9.047}, "sites": [["Ag", "8g", 0.25, 0.0026, 0.5204], ["In", "2a", 0.75, 0.25, 0.75], ["Ga", "8g", 0.25, 0.0326, 0.8147]], "relaxed_in": "r²SCAN", "starting_structure": "a calculated one from the Alexandria database"}, "values": {"plasma_frequency_eV": 5.71, "rms_fermi_velocity_1e5_m_per_s": 9.32, "resistivity_times_mean_free_path_1e-16_ohm_m2": 14.5, "lowest_plasma_frequency_eV": 4.73, "highest_plasma_frequency_eV": 6.14, "resistivity_times_mean_free_path_along_best_axis_1e-16_ohm_m2": 12.9, "resistivity_times_mean_free_path_along_worst_axis_1e-16_ohm_m2": 19.6}, "ground_state": {"method": "r²SCAN", "program": "dft", "energy_above_hull_meV_per_atom": 69, "magnetic_order": "none"}, "notes_on_the_results": {"notes": ["The plasma frequency is 6.14 eV in the ab plane and 4.73 along c, with a root mean square of 5.71. On their own k-mesh, these sums have 0.27 states per eV and atom at the Fermi level.", "The resistivity times λ is 12.9 × 10⁻¹⁶ Ω m² in the ab plane and 19.6 along c, with a harmonic mean of 14.5."]}, "run_times": {"this_property": ["r²SCAN single point with band energies, 15 runs (18 atoms, 150 k-points): from 14 s (bands at 75 k-points) to 95 s (bands at 666 k-points) on 16 vCPUs, summing to 12 min.", "BoltzTraP2, band interpolation and Boltzmann transport, 6 runs (18 atoms, 9 bands): from 5 s (32 irreducible k-points) to 50 s (2,662 irreducible k-points) on 4 vCPUs (AMD EPYC), summing to 88 s.", "Together these used 3.2 vCPU-hours."]}}